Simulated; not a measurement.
{"formula": "Ca3Sc2Si3O12", "space_group": "Ia-3d", "property": "phonon spectrum", "method": {"name": "harmonic phonons by finite displacements in r²SCAN", "program": "The DFT code for the forces and phonopy 4.13 for the interpolation, with our own scripts for the force constants and sums", "known_error": "In our tests of r²SCAN on insulators without moments, the highest optical frequency at Γ, without any longitudinal shift, was typically 1.3% from the measured one (91 crystals) and the entropy at 298 K 1.2% (62), with nine in ten within about 6 and 4%, but one soft polar mode was 30% too low."}, "notes": ["The force constants are from frozen waves at 3 distinct wavevectors, on a superlattice that is at least 21 Å across.", "The LO–TO splitting is from Born charges and ε∞ found by perturbation theory with r²SCAN.", "The sums over the modes are given whether or not the crystal survives to each temperature, and leave out anharmonicity and thermal expansion.", "An instability between the calculated wavevectors could be missed, as could a weak one to a uniform strain.", "The Debye temperature is that of a Debye spectrum with the same mean frequency, and can lie far from the usual one, which rests on the sound waves.", "The dispersion's lines are in the reciprocal axes of the conventional cell, and run from Γ up to the wave that doubles the primitive cell. A point with * is interpolated, which is least sure for the lowest branches, and can make a real mode imaginary. At ζ = 0 the longitudinal modes have their shift for that direction. Only the lowest and the highest modes are listed, and … stands for the rest.", "The remaining notes are on the crystal's structure and ground state.", "The gap in r²SCAN is typically 20 to 30% too narrow, by our tests."], "structure": {"cell": {"a": 12.242}, "sites": [["Ca", "24c", 0.125, 0, 0.25], ["Sc", "16a", 0, 0, 0], ["Si", "24d", 0.375, 0, 0.25], ["O", "96h", 0.0402, 0.0504, 0.6586]], "relaxed_in": "r²SCAN", "starting_structure": "a measured one from the Crystallography Open Database"}, "values": {"has_imaginary_modes": false, "highest_frequency_cm-1": 995, "optical_frequencies_at_gamma_cm-1": [118, 118, 118, 131, 131, 131, 149, 149, 149, 155, 161, 161, 161, 166, 166, 166, 171, 171, 171, 172, 172, 172, 180, 180, 180, 183, 183, 183, 186, 186, 198, 198, 198, 205, 205, 205, 217, 217, 217, 222, 222, 222, 225, 225, 225, 232, 232, 244, 244, 244, 248, 248, 248, 253, 253, 253, 254, 254, 254, 257, 258, 258, 258, 259, 267, 267, 267, 274, 274, 278, 278, 278, 278, 278, 278, 301, 301, 301, 304, 304, 304, 305, 305, 305, 305, 305, 307, 308, 308, 308, 315, 318, 318, 319, 319, 319, 322, 322, 322, 325, 325, 337, 337, 337, 338, 338, 338, 347, 347, 347, 347, 347, 347, 352, 352, 352, 356, 356, 356, 363, 363, 368, 368, 368, 370, 373, 375, 375, 398, 398, 398, 416, 416, 416, 416, 416, 416, 421, 421, 442, 442, 442, 443, 443, 443, 471, 471, 471, 479, 479, 479, 481, 481, 484, 484, 484, 485, 485, 500, 500, 500, 504, 509, 509, 509, 541, 541, 541, 551, 551, 551, 552, 553, 553, 553, 560, 560, 560, 582, 582, 591, 591, 591, 599, 599, 603, 603, 603, 628, 814, 814, 814, 819, 819, 819, 821, 821, 821, 830, 830, 830, 835, 835, 835, 836, 836, 838, 847, 847, 847, 854, 854, 854, 855, 855, 860, 860, 860, 862, 862, 862, 866, 873, 873, 886, 886, 886, 894, 894, 913, 913, 913, 949, 967, 994, 994, 994], "frequencies_at_zone_boundary_cm-1": {"N": [83, 83, 97, 97, 128, 128, 134, 134, 139, 139, 140, 140, 148, 148, 152, 152, 152, 152, 162, 162, 171, 171, 177, 177, 179, 179, 183, 183, 186, 186, 195, 195, 199, 199, 201, 201, 206, 206, 207, 207, 211, 211, 217, 217, 219, 219, 227, 227, 232, 232, 233, 233, 237, 237, 245, 245, 250, 250, 251, 251, 260, 260, 261, 261, 263, 263, 266, 266, 268, 268, 271, 271, 276, 276, 281, 281, 285, 285, 291, 291, 294, 294, 295, 295, 299, 299, 303, 303, 308, 308, 311, 311, 319, 319, 321, 321, 324, 324, 327, 327, 332, 332, 333, 333, 333, 333, 339, 339, 340, 340, 346, 346, 348, 348, 353, 353, 355, 355, 359, 359, 363, 363, 369, 369, 370, 370, 377, 377, 387, 387, 389, 389, 391, 391, 401, 401, 412, 412, 416, 416, 432, 432, 440, 440, 447, 447, 462, 462, 465, 465, 468, 468, 478, 478, 478, 478, 486, 486, 486, 486, 490, 490, 504, 504, 506, 506, 527, 527, 542, 542, 543, 543, 548, 548, 552, 552, 554, 554, 557, 557, 580, 580, 594, 594, 594, 594, 599, 599, 601, 601, 614, 614, 813, 813, 817, 817, 822, 822, 822, 822, 828, 828, 830, 830, 831, 831, 840, 840, 842, 842, 844, 844, 847, 847, 854, 854, 855, 855, 858, 858, 860, 860, 862, 862, 874, 874, 875, 875, 892, 892, 904, 904, 929, 929, 967, 967, 975, 975, 995, 995], "H": [105, 105, 105, 105, 105, 105, 109, 109, 118, 118, 118, 118, 159, 159, 159, 159, 159, 159, 168, 168, 168, 168, 188, 188, 194, 194, 194, 194, 194, 194, 199, 199, 199, 199, 199, 199, 199, 199, 199, 199, 220, 220, 220, 220, 220, 220, 225, 225, 225, 225, 225, 225, 240, 240, 250, 250, 250, 250, 254, 254, 254, 254, 254, 254, 255, 255, 275, 275, 275, 275, 275, 275, 280, 280, 280, 280, 280, 280, 290, 290, 299, 299, 299, 299, 308, 308, 308, 308, 308, 308, 310, 310, 310, 310, 318, 318, 318, 318, 318, 318, 328, 328, 328, 328, 328, 328, 336, 336, 336, 336, 336, 336, 356, 356, 365, 365, 365, 365, 365, 365, 371, 371, 374, 374, 374, 374, 379, 379, 379, 379, 379, 379, 413, 413, 413, 413, 413, 413, 414, 414, 414, 414, 414, 414, 453, 453, 453, 453, 453, 453, 475, 475, 475, 475, 487, 487, 487, 487, 487, 487, 489, 489, 509, 509, 509, 509, 509, 509, 545, 545, 545, 545, 545, 545, 553, 553, 553, 553, 562, 562, 583, 583, 583, 583, 583, 583, 610, 610, 610, 610, 610, 610, 813, 813, 813, 813, 824, 824, 824, 824, 824, 824, 835, 835, 835, 835, 840, 840, 840, 840, 840, 840, 850, 850, 850, 850, 850, 850, 850, 850, 860, 860, 860, 860, 860, 860, 901, 901, 901, 901, 901, 901, 942, 942, 975, 975, 975, 975, 975, 975]}, "dispersion_cm-1": {"(ζ, 0, 0)": {"ζ = 0": [0, 0, 0, 118, 118, 122, 131, 131, 131, 149, 149, 149, 155, 161, 161, 161, 166, 166, 166, 171, 171, 171, 172, 172, 172, 180, 180, 180, 183, 183, 184, "…", 913, 913, 913, 949, 967, 983, 994, 994, 994], "ζ = 1/2*": [60, 60, 111, 117, 120, 120, 122, 127, 134, 134, 136, 136, 137, 149, 149, 153, 158, 163, 168, 168, 175, "…", 959, 969, 980, 988, 988, 989], "ζ = 1": [105, 105, 105, 105, 105, 105, 109, 109, 119, 119, 119, 119, 159, 159, 159, 159, 159, 159, 168, 168, 168, 168, 188, 188, 194, 194, 194, 194, 194, 194, 199, 199, 199, 199, 199, 199, 199, 199, 199, 199, 220, 220, 220, 220, 220, 220, 225, 225, 225, 225, 225, 225, 240, 240, 250, 250, 250, 250, 254, 254, 254, 254, 254, 254, 255, 255, "…", 850, 850, 850, 850, 850, 850, 850, 850, 860, 860, 860, 860, 860, 860, 901, 901, 901, 901, 901, 901, 942, 942, 975, 975, 975, 975, 975, 975]}, "(ζ, ζ, 0)": {"ζ = 0": [0, 0, 0, 118, 118, 122, 131, 131, 131, 149, 149, 149, 155, 161, 161, 161, 166, 166, 166, 171, 171, 171, 172, 172, 172, 180, 180, 180, 183, 183, 184, "…", 913, 913, 913, 949, 967, 983, 994, 994, 994], "ζ = 1/4*": [43, 50, 79, 113, 123, 126, 126, 133, 134, 136, 147, 147, 148, 149, 151, "…", 954, 968, 978, 988, 995, 995], "ζ = 1/2": [83, 83, 97, 97, 128, 128, 134, 134, 139, 139, 140, 140, 148, 148, 152, 152, 152, 152, 162, 162, 171, 171, 177, 177, 179, 179, 183, 183, 186, 186, "…", 904, 904, 929, 929, 967, 967, 975, 975, 995, 995]}, "(ζ, ζ, ζ)": {"ζ = 0": [0, 0, 0, 118, 118, 122, 131, 131, 131, 149, 149, 149, 155, 161, 161, 161, 166, 166, 166, 171, 171, 171, 172, 172, 172, 180, 180, 180, 183, 183, 184, "…", 913, 913, 913, 949, 967, 983, 994, 994, 994], "ζ = 1/2*": [105, 105, 105, 105, 116, 116, 116, 116, 147, 147, 147, 147, 148, 148, 148, 148, 160, 160, 160, 160, 175, 175, 175, 175, 187, 187, 187, 187, 190, 190, 190, 190, 198, 198, 198, 198, 204, 204, 204, 204, 211, 211, 211, 211, 218, 218, 218, 218, 232, 232, 232, 232, 237, 237, 237, 237, 248, 248, 248, 248, "…", 862, 862, 862, 862, 883, 883, 883, 883, 886, 886, 886, 886, 947, 947, 947, 947, 989, 989, 989, 989], "ζ = 1": [105, 105, 105, 105, 105, 105, 109, 109, 119, 119, 119, 119, 159, 159, 159, 159, 159, 159, 168, 168, 168, 168, 188, 188, 194, 194, 194, 194, 194, 194, 199, 199, 199, 199, 199, 199, 199, 199, 199, 199, 220, 220, 220, 220, 220, 220, 225, 225, 225, 225, 225, 225, 240, 240, 250, 250, 250, 250, 254, 254, 254, 254, 254, 254, 255, 255, "…", 850, 850, 850, 850, 850, 850, 850, 850, 860, 860, 860, 860, 860, 860, 901, 901, 901, 901, 901, 901, 942, 942, 975, 975, 975, 975, 975, 975]}}, "density_of_states": {"bin_width_cm-1": 50, "percent_of_modes": [0, 1, 5, 9, 10, 11, 13, 8, 5, 7, 4, 6, 2, 0, 0, 0, 9, 7, 1, 2]}, "mean_frequency_cm-1": 442, "mean_frequency_by_element_cm-1": {"Ca": 225, "Sc": 302, "Si": 574, "O": 487}, "debye_temperature_of_the_mean_frequency_K": 848, "widest_gap_cm-1": 185, "branch_groups": [{"branches": 192, "range_cm-1": [0, 628], "kinetic_energy_percent": {"O": 58, "Ca": 19, "Sc": 12, "Si": 11}}, {"branches": 48, "range_cm-1": [813, 995], "kinetic_energy_percent": {"O": 67, "Si": 32}}], "zero_point_energy_meV_per_atom": 82.3, "vibrational_free_energy_meV_per_atom": {"50 K": 82, "100 K": 82, "200 K": 76, "298 K": 64, "600 K": -6, "1000 K": -153}, "vibrational_entropy_J_per_K_mol_atoms": {"50 K": 0.4, "100 K": 2.5, "200 K": 8.8, "298 K": 14.9, "600 K": 28.9, "1000 K": 40.8}, "isochoric_heat_capacity_J_per_K_mol_atoms": {"50 K": 1.2, "100 K": 5.5, "200 K": 13.0, "298 K": 17.2, "600 K": 22.3, "1000 K": 23.9}, "isochoric_specific_heat_at_298_K_J_per_g_K": 0.708, "mean_on_site_force_constant_N_per_m": {"Ca": 138, "Sc": 285, "Si": 682, "O": 275}, "rms_displacement_along_one_axis_at_298_K_Å": {"Ca": 0.076, "Sc": 0.062, "Si": 0.058, "O": 0.072}, "rms_displacement_along_one_axis_at_0_K_Å": {"Ca": 0.046, "Sc": 0.039, "Si": 0.039, "O": 0.053}}, "ground_state": {"method": "r²SCAN", "program": "dft", "energy_above_hull_meV_per_atom": 0, "magnetic_order": "none"}, "notes_on_the_results": {"notes": ["The optical frequencies at Γ are without the shift of the longitudinal modes, which takes none above the highest.", "The zone's boundary is listed only where a wave doubles the cell. The softest mode there has 35% of its kinetic energy on O, 29% on Ca, 21% on Sc and 15% on Si, and moves the atoms mostly across the wavevector."]}, "run_times": {"this_property": ["r²SCAN single point (80 atoms, 16 k-points): 1.7 min on 4 vCPUs (AMD EPYC).", "r²SCAN single point, 18 runs: from 33 s (80 atoms, 16 k-points) to 89 s (160 atoms, 2×2×2 k-mesh) on 16 vCPUs (AMD EPYC), summing to 16 min.", "r²SCAN single point, 31 runs (160 atoms, 8 k-points): 51 s to 3.1 min each on 16 vCPUs, summing to 33 min.", "r²SCAN DFPT permittivity and Born charges with their ground state (80 atoms, 3×3×3 k-mesh, further k-points of its own for the field's response): 65 s on 16 vCPUs (AMD EPYC).", "phonopy, phonon spectrum and thermal properties from given force constants (80 atoms): 25 s on 4 vCPUs (Intel Xeon).", "phonopy, phonon density of states from given force constants (80 atoms): 4 s on 4 vCPUs (Intel Xeon).", "phonopy, phonon dispersion from given force constants (80 atoms): 6 s on 4 vCPUs (Intel Xeon).", "Together these used 14 vCPU-hours."]}}